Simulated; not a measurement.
{"formula": "Ba6Pt2P", "space_group": "C2/m", "property": "Bader charges", "method": {"name": "r²SCAN+rVV10, with Bader's analysis of the density", "program": "our DFT code", "known_error": "In our tests on over 100 crystals, our DFT code's and VASP's mean charges of an element differed by 0.01 e in the median, and by about 0.3 e at most, in perchlorates, where our DFT code's match a calculation with all the electrons."}, "notes": ["Sites are numbered by element in the order of the structure's list, and are given only where an element's atoms differ by 0.05 e or more.", "A Bader charge is not an oxidation state: in a salt it's usually smaller, and in an alloy it also counts how the atoms share the space.", "Our own script averages the atoms' charges, and gives any maximum of the density on a bond between two like atoms of a non-metal or metalloid to those atoms.", "Electrons between the atoms, as in an electride, count as an atom's unless the density has a maximum there.", "The values leave out spin–orbit coupling."], "structure": {"cell": {"a": 19.955, "b": 4.58, "c": 9.402, "beta": 103.93}, "sites": [["Ba", "4i", 0.1623, 0, 0.1072], ["Ba", "4i", 0.1733, 0, 0.5668], ["Ba", "4i", 0.494, 0, 0.7658], ["Pt", "4i", 0.3332, 0, 0.6624], ["P", "2a", 0, 0, 0]], "relaxed_in": "r²SCAN+rVV10", "starting_structure": "a calculated one from the Alexandria database"}, "values": {"mean_charges_e": {"Ba": 0.9, "Pt": -1.76, "P": -1.88}, "charges_of_unlike_sites_e": {"Ba1": 0.95, "Ba2": 0.66, "Ba3": 1.09}, "mean_basin_volumes_Å3": {"Ba": 47.4, "Pt": 44.7, "P": 43.4}}, "ground_state": {"method": "r²SCAN+rVV10", "program": "our DFT code", "energy_above_hull_meV_per_atom": 35, "magnetic_order": "none"}, "run_times": {"this_property": ["Our DFT code, r²SCAN+rVV10 single point with Bader charges (9 atoms, 240 k-points): 20 s on 16 vCPUs (AMD EPYC)."]}}